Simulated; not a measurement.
{"formula": "BaF", "space_group": "Fddd", "property": "phonon spectrum", "method": {"name": "harmonic phonons by finite displacements in r²SCAN", "program": "The DFT code for the forces and phonopy 4.13 for the interpolation, with our own scripts for the force constants and sums", "known_error": "In our tests on crystals that r²SCAN makes metals without moments, the entropy at 298 K was typically 2% from the measured one and at worst 13% too low (13 crystals), the highest optical frequency at Γ, without any longitudinal shift, typically 4% and at worst 14% (14), and the zone's boundary wasn't tested."}, "notes": ["The force constants are from frozen waves at 5 distinct wavevectors, on a superlattice that is at least 13 Å across.", "The electrons are smeared by 0.15 eV, which weakens any anomaly that comes from the Fermi surface.", "The sums over the modes are given whether or not the crystal survives to each temperature, and leave out anharmonicity, thermal expansion and the electrons' part.", "The k-points can move a metal's low modes far: in our tests a denser mesh raised one by half in one metal, and made a large imaginary one real in another.", "An instability that the Fermi surface causes between the calculated wavevectors could be missed, as could a weak one to a uniform strain.", "The Debye temperature is that of a Debye spectrum with the same mean frequency, and can lie far from the usual one, which rests on the sound waves.", "The dispersion's lines are in the reciprocal axes of the conventional cell, and run from Γ up to the wave that doubles the primitive cell. A point with * is interpolated, which is least sure for the lowest branches, and can make a real mode imaginary.", "Wavevectors q are in the reciprocal axes of the conventional cell."], "caution": "Some of these results are doubtful; see the notes after them.", "values": {"has_imaginary_modes": false, "highest_frequency_cm-1": 252, "optical_frequencies_at_gamma_cm-1": [43, 53, 78, 80, 82, 90, 101, 101, 142, 147, 173, 178, 178, 179, 189, 191, 204, 208, 210, 215, 252], "frequencies_at_zone_boundary_cm-1": {"q = (1/2, 1/2, 1/2)": [35, 44, 51, 54, 60, 63, 68, 74, 84, 103, 116, 117, 165, 169, 181, 182, 188, 188, 190, 205, 208, 209, 224, 239], "q = (0, 0, 1)": [37, 37, 54, 54, 72, 72, 76, 76, 84, 84, 126, 126, 169, 169, 177, 177, 184, 184, 188, 188, 210, 210, 223, 223], "q = (0, 1, 0)": [38, 38, 59, 59, 59, 59, 70, 70, 91, 91, 117, 117, 167, 167, 183, 183, 188, 188, 194, 194, 220, 220, 226, 226], "q = (1, 0, 0)": [40, 40, 48, 48, 56, 56, 78, 78, 82, 82, 123, 123, 176, 176, 178, 178, 187, 187, 202, 202, 214, 214, 229, 229]}, "dispersion_cm-1": {"(ζ, 0, 0)": {"ζ = 0": [0, 0, 0, 43, 53, 78, 80, 83, 90, 101, 101, 142, 147, 173, 178, 178, 179, 189, 191, 204, 208, 210, 215, 252], "ζ = 1/4*": [14, 17, 34, 51, 55, 75, 76, 77, 90, 95, 108, 136, 154, 172, 177, 179, 182, 187, 191, 205, 209, 210, 220, 249], "ζ = 1/2*": [28, 37, 52, 59, 64, 65, 66, 67, 83, 97, 118, 122, 166, 172, 176, 178, 186, 191, 195, 206, 208, 209, 230, 240], "ζ = 3/4*": [41, 49, 49, 50, 53, 61, 69, 72, 76, 103, 111, 124, 174, 174, 177, 177, 186, 189, 204, 204, 207, 216, 227, 234], "ζ = 1": [40, 40, 48, 48, 56, 56, 78, 78, 82, 82, 123, 123, 176, 176, 178, 178, 187, 187, 202, 202, 214, 214, 229, 229]}, "(0, ζ, 0)": {"ζ = 0": [0, 0, 0, 43, 53, 78, 80, 83, 90, 101, 101, 142, 147, 173, 178, 178, 179, 189, 191, 204, 208, 210, 215, 252], "ζ = 1/4*": [9, 18, 23, 48, 53, 76, 77, 81, 89, 101, 102, 138, 150, 173, 179, 179, 180, 190, 191, 204, 205, 213, 216, 250], "ζ = 1/2*": [19, 33, 42, 54, 56, 68, 74, 75, 88, 100, 105, 132, 155, 173, 179, 181, 184, 188, 195, 202, 204, 217, 218, 245], "ζ = 3/4*": [30, 40, 54, 58, 58, 62, 69, 73, 88, 96, 110, 125, 161, 171, 181, 184, 186, 189, 192, 198, 214, 219, 220, 237], "ζ = 1": [38, 38, 59, 59, 59, 59, 70, 70, 91, 91, 117, 117, 167, 167, 183, 183, 188, 188, 194, 194, 220, 220, 226, 226]}, "(0, 0, ζ)": {"ζ = 0": [0, 0, 0, 43, 53, 78, 80, 83, 90, 101, 101, 142, 147, 173, 178, 178, 179, 189, 191, 204, 208, 210, 215, 252], "ζ = 1/4*": [12, 15, 21, 48, 53, 78, 80, 82, 86, 100, 105, 140, 149, 172, 176, 178, 181, 189, 191, 204, 208, 209, 215, 249], "ζ = 1/2*": [22, 29, 41, 52, 56, 76, 80, 80, 82, 95, 112, 136, 154, 170, 174, 179, 184, 190, 191, 199, 207, 210, 214, 243], "ζ = 3/4*": [30, 39, 50, 58, 59, 75, 76, 82, 83, 87, 119, 131, 163, 169, 172, 181, 186, 188, 189, 189, 208, 213, 215, 233], "ζ = 1": [37, 37, 54, 54, 72, 72, 76, 76, 84, 84, 126, 126, 169, 169, 177, 177, 184, 184, 188, 188, 210, 210, 223, 223]}}, "density_of_states": {"bin_width_cm-1": 20, "percent_of_modes": [1, 6, 14, 14, 6, 7, 4, 1, 12, 18, 11, 6, 1]}, "mean_frequency_cm-1": 134, "mean_frequency_by_element_cm-1": {"Ba": 79, "F": 188}, "debye_temperature_of_the_mean_frequency_K": 256, "widest_gap_cm-1": 0, "zero_point_energy_meV_per_atom": 24.9, "vibrational_free_energy_meV_per_atom": {"50 K": 24, "100 K": 17, "200 K": -8, "298 K": -45, "600 K": -201, "1000 K": -468}, "vibrational_entropy_J_per_K_mol_atoms": {"50 K": 6.9, "100 K": 16.8, "200 K": 31.2, "298 K": 40.5, "600 K": 57.5, "1000 K": 70.2}, "isochoric_heat_capacity_J_per_K_mol_atoms": {"50 K": 10.3, "100 K": 18.0, "200 K": 22.8, "298 K": 23.9, "600 K": 24.7, "1000 K": 24.8}, "isochoric_specific_heat_at_298_K_J_per_g_K": 0.306, "mean_on_site_force_constant_N_per_m": {"Ba": 63, "F": 41}, "rms_displacement_along_one_axis_at_298_K_Å": {"Ba": 0.134, "F": 0.145}, "rms_displacement_along_one_axis_at_0_K_Å": {"Ba": 0.044, "F": 0.073}, "rms_displacement_by_axis_at_298_K_Å": {"Ba": {"a": 0.139, "b": 0.133, "c": 0.13}, "F": {"a": 0.143, "b": 0.151, "c": 0.141}}}, "structure": {"origin_choice": 2, "cell": {"a": 8.568, "b": 9.884, "c": 12.493}, "sites": [["Ba", "16f", 0.125, 0.3437, 0.125], ["F", "16g", 0.125, 0.125, 0.2511]], "relaxed_in": "r²SCAN", "starting_structure": "a calculated one from the Alexandria database"}, "ground_state": {"method": "r²SCAN", "program": "dft", "energy_above_hull_meV_per_atom": 73, "magnetic_order": "none"}, "notes_on_the_results": {"notes": ["The zone's boundary is listed only where a wave doubles the cell. The softest mode there has 91% of its kinetic energy on Ba. Ba moves furthest.", "The spectrum has no gap wider than 6 cm⁻¹.", "It's calculated as a metal, without LO–TO splitting, so if the real crystal has a gap, the top of each band of modes may be too low."]}, "run_times": {"this_property": ["r²SCAN single point (8 atoms, 480 k-points): 57 s on 4 vCPUs (Intel Xeon).", "r²SCAN single point, 31 runs: from 13 s (8 atoms, 480 k-points) to 87 s (16 atoms, 240 k-points) on 16 vCPUs, summing to 21 min.", "phonopy, phonon spectrum and thermal properties from given force constants (8 atoms): 1 s on 4 vCPUs (Intel Xeon).", "phonopy, phonon density of states from given force constants (8 atoms): 2 s on 4 vCPUs (Intel Xeon).", "phonopy, phonon dispersion from given force constants (8 atoms): 1 s on 4 vCPUs (Intel Xeon).", "Together these used 5.8 vCPU-hours."]}}